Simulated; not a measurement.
{"formula": "HfFeIrGa", "space_group": "F-43m", "property": "phonon spectrum", "method": {"name": "harmonic phonons by finite displacements in r²SCAN", "program": "The DFT code for the forces and phonopy 4.13 for the dynamical matrices, with our own scripts for the force constants, their interpolation and the sums", "known_error": "In our tests on crystals that r²SCAN makes magnetic metals, the highest optical frequency at Γ, without any longitudinal shift, was typically 4% from the measured one and at worst 19% (12 crystals), but it gave a stable ferromagnet (hcp Co) a large imaginary mode in two programs. Those tests had phonopy's usual interpolation, and not this one, which hasn't been tested against measurement. It's least sure for the softest sound waves, which it can make too stiff or too soft, and so for the displacements, above all in layers, chains or molecules."}, "notes": ["The force constants are from frozen waves at 4 distinct wavevectors, on a superlattice that is at least 8 Å across.", "Its magnetic state has less symmetry than its space group, as has any distortion that comes with it, which can split modes, and where it makes two kinds of one named point, the softer is listed.", "The electrons are smeared by 0.15 eV, which weakens any anomaly that comes from the Fermi surface.", "On a superlattice under 10 Å across the displacements may be off by 5% or more, since it has few of the long waves on which they rest.", "The sums over the modes are given whether or not the crystal survives to each temperature, and leave out anharmonicity, thermal expansion, the electrons' part and the spins' part.", "The k-points can move a metal's low modes far: in our tests a denser mesh raised one by half in one metal, and made a large imaginary one real in another.", "The spectrum is that of this magnetic state, and weak moments that the real metal lacks could hide an instability.", "An instability that the Fermi surface causes between the calculated wavevectors could be missed, as could a weak one to a uniform strain.", "The Debye temperature is that of a Debye spectrum with the same mean frequency, and can lie far from the usual one, which rests on the sound waves.", "The values leave out spin–orbit coupling.", "The remaining notes are on the crystal's structure and ground state.", "r²SCAN puts the magnetic metals Cr, Fe and Co too low in energy beside many of their compounds, so one that has been made can seem unstable, most of all where that element is among its competing phases."], "caution": "Some of these results are doubtful; see the notes after them.", "values": {"has_imaginary_modes": false, "highest_frequency_cm-1": 232, "optical_frequencies_at_gamma_cm-1": [176, 176, 176, 181, 181, 182, 220, 221, 221], "frequencies_at_zone_boundary_cm-1": {"L": [84, 85, 139, 151, 151, 175, 184, 186, 186, 211, 213, 228], "X": [101, 102, 133, 145, 146, 155, 172, 172, 223, 224, 227, 229]}, "dispersion_cm-1": {"(ζ, 0, 0)": {"ζ = 0": [0, 0, 0, 176, 176, 176, 181, 181, 182, 220, 221, 221], "ζ = 1/4*": [40, 40, 67, 166, 166, 175, 180, 186, 186, 220, 221, 221], "ζ = 1/2*": [75, 75, 119, 151, 151, 161, 186, 187, 191, 221, 221, 226], "ζ = 3/4*": [97, 97, 136, 142, 142, 153, 179, 179, 210, 223, 223, 232], "ζ = 1": [101, 102, 133, 145, 146, 155, 172, 172, 223, 224, 227, 229]}, "(ζ, ζ, 0)": {"ζ = 0": [0, 0, 0, 176, 176, 176, 181, 181, 182, 220, 221, 221], "ζ = 1/4*": [54, 55, 90, 159, 164, 173, 179, 185, 189, 217, 220, 224], "ζ = 1/2*": [87, 97, 130, 143, 157, 173, 178, 182, 194, 217, 219, 224], "ζ = 3/4*": [99, 115, 132, 133, 147, 166, 174, 181, 213, 220, 223, 224], "ζ = 1": [101, 102, 133, 145, 146, 155, 172, 172, 223, 224, 227, 229]}, "(ζ, ζ, ζ)": {"ζ = 0": [0, 0, 0, 176, 176, 176, 181, 181, 182, 220, 221, 221], "ζ = 1/8*": [34, 35, 58, 167, 172, 172, 182, 183, 186, 219, 219, 223], "ζ = 1/4*": [62, 63, 107, 158, 163, 163, 185, 185, 189, 216, 216, 227], "ζ = 3/8*": [79, 80, 135, 154, 155, 163, 186, 186, 188, 213, 214, 228], "ζ = 1/2": [84, 85, 139, 151, 151, 175, 184, 186, 186, 211, 213, 228]}}, "density_of_states": {"bin_width_cm-1": 20, "percent_of_modes": [0, 0, 1, 3, 8, 6, 10, 14, 13, 17, 14, 14]}, "mean_frequency_cm-1": 166, "mean_frequency_by_element_cm-1": {"Hf": 150, "Fe": 206, "Ir": 136, "Ga": 173}, "debye_temperature_of_the_mean_frequency_K": 319, "widest_gap_cm-1": 0, "zero_point_energy_meV_per_atom": 30.9, "vibrational_free_energy_meV_per_atom": {"50 K": 31, "100 K": 28, "200 K": 10, "298 K": -18, "600 K": -149, "1000 K": -382}, "vibrational_entropy_J_per_K_mol_atoms": {"50 K": 2.3, "100 K": 9.8, "200 K": 23.2, "298 K": 32.3, "600 K": 49.3, "1000 K": 61.9}, "isochoric_heat_capacity_J_per_K_mol_atoms": {"50 K": 6.0, "100 K": 15.8, "200 K": 22.0, "298 K": 23.6, "600 K": 24.6, "1000 K": 24.8}, "isochoric_specific_heat_at_298_K_J_per_g_K": 0.19, "mean_on_site_force_constant_N_per_m": {"Hf": 258, "Fe": 143, "Ir": 228, "Ga": 127}, "rms_displacement_along_one_axis_at_298_K_Å": {"Hf": 0.053, "Fe": 0.063, "Ir": 0.055, "Ga": 0.066}, "rms_displacement_along_one_axis_at_0_K_Å": {"Hf": 0.027, "Fe": 0.039, "Ir": 0.027, "Ga": 0.038}}, "structure": {"cell": {"a": 6.168}, "sites": [["Hf", "4a", 0, 0, 0], ["Fe", "4c", 0.25, 0.25, 0.25], ["Ir", "4d", 0.75, 0.75, 0.75], ["Ga", "4b", 0.5, 0.5, 0.5]], "relaxed_in": "r²SCAN", "starting_structure": "a calculated one from the Open Quantum Materials Database"}, "ground_state": {"method": "r²SCAN", "program": "dft", "energy_above_hull_meV_per_atom": 151, "magnetic_order": "antiferromagnetic"}, "notes_on_the_results": {"notes": ["For the interpolation, each force constant is shared among its pair's periodic images, with weights that fall as the seventh power of their distance, and the shares are then adjusted to meet Born and Huang's conditions of rotational invariance and zero stress. That leaves the modes at the superlattice's own wavevectors as they were calculated.", "The zone's boundary is listed only where a wave doubles the cell. The softest mode there has 53% of its kinetic energy on Ir and 40% on Hf, and moves the atoms mostly across the wavevector. Ir moves furthest.", "The spectrum has no gap wider than 6 cm⁻¹.", "It's calculated as a metal, without LO–TO splitting, so if the real crystal has a gap, the top of each band of modes may be too low.", "The forces are those of its calculated antiferromagnetic order at 0 K.", "The dispersion's lines are in the reciprocal axes of the conventional cell, and run from Γ up to the wave that doubles the primitive cell. A point with * is interpolated, which is least sure for the lowest branches, and can make a real mode imaginary, or an imaginary one real. On a superlattice under 10 Å across, a low mode with * can be off by half or more, as one was in our test of HfVGe. The moments make some equivalent directions unlike. Each line is only one of those, and its indices don't say which.", "The remaining notes are on the crystal's structure and ground state.", "Only some starts reach its moments, and DFT often gives such a metal moments that the real one lacks, so this one's may not be real."]}, "run_times": {"this_property": ["r²SCAN single point, 29 runs (spin-polarised): from 37 s to 4.7 min (both of those: 8 atoms, 1,372 k-points) on 16 vCPUs (AMD EPYC), summing to 80 min.", "phonopy, phonon spectrum and thermal properties from given force constants (4 atoms): 2 s on 4 vCPUs (AMD EPYC).", "phonopy, phonon spectrum and thermal properties from given force constants (4 atoms): 1 s on 1 vCPU (Intel Xeon).", "phonopy, phonon density of states from given force constants (4 atoms): 1 s on 1 vCPU (Intel Xeon).", "phonopy, phonon dispersion from given force constants (4 atoms): 1 s on 1 vCPU (Intel Xeon).", "Together these used 21 vCPU-hours."]}}